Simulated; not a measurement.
{"formula": "MoRhSi", "space_group": "Pnma", "property": "orbital make-up of the electronic states", "method": {"name": "r²SCAN, with Löwdin's projections of the states", "program": "our DFT code", "known_error": "In our tests on 61 crystals, our DFT code and VASP agreed within 0.05 eV on a centre and 1 point on a share nine times in ten, but another choice of orbitals often changes a share by 10 to 60% of itself, and typically moves a centre by 0.1 eV, or by 0.3 for an early metal's d and 0.7 for a metal's p."}, "notes": ["Our DFT code projects the states on free atoms' orbitals, made orthogonal by Löwdin's method, and our own script averages over energy, so counts and shares are approximate.", "A shell's centre is the mean energy of the middle 80% of its filled states, over all its element's atoms, and its marks are the means around their 10% and 90% points. Its count includes its share of the bonds, so a formally empty shell has one too.", "Energies are from the Fermi level, and states are counted down to −12 eV, or −17 for Mo 4d and Si 3p. A shell may have gaps between its marks, so its centre is a mean and needn't be a level. Weight in a distant band can pull a mark far out, and the centre too.", "Densities of states are of both spins, and are converged to about 5%, except beside narrow peaks and in dips. Those at the Fermi level are averaged over about 0.1 eV, so beside a steep edge they take in its tail.", "The rest of the states lies in shells that aren't named, such as most elements' outer s, or in no orbital, as between the atoms. Most metals' empty p shells aren't projected on, so their neighbours' counts and shares take in part of that weight.", "The remaining notes are on the crystal's structure and ground state.", "r²SCAN can give a metal moments that are too large, or that the real one lacks, and can choose the wrong order."], "caution": "The crystal's structure or ground state is in some doubt; see the notes after the results.", "values": {"filled_shells": {"Mo 4d": {"electrons_per_atom": 5.3, "centre_eV": -2.71, "lower_mark_eV": -6.2, "upper_mark_eV": -0.6}, "Rh 4d": {"electrons_per_atom": 8.3, "centre_eV": -3.7, "lower_mark_eV": -6.1, "upper_mark_eV": -1.4}, "Si 3p": {"electrons_per_atom": 2.8, "centre_eV": -4.46, "lower_mark_eV": -6.5, "upper_mark_eV": -1.6}}, "states_at_the_fermi_level_per_eV_per_atom": 0.25, "mean_states_per_eV_per_atom_in_ranges_from_the_fermi_level": {"−1.5 to 0 eV": 0.64, "−0.3 to 0 eV": 0.27, "0 to 0.3 eV": 0.53, "0 to 1.5 eV": 0.78}, "shares_at_the_fermi_level_percent": {"Mo 4d": 63, "Rh 4d": 26, "Si 3p": 6, "the rest": 5}, "states_at_the_fermi_level_per_eV_per_atom_of_its_element": {"Mo 4d": 0.47, "Rh 4d": 0.19, "Si 3p": 0.048}}, "structure": {"cell": {"a": 6.207, "b": 3.792, "c": 7.109}, "sites": [["Mo", "4c", 0.0276, 0.25, 0.1687], ["Rh", "4c", 0.1459, 0.25, 0.5614], ["Si", "4c", 0.2645, 0.25, 0.8752]], "relaxed_in": "r²SCAN", "starting_structure": "a calculated one from the Alexandria database"}, "ground_state": {"method": "r²SCAN", "program": "our DFT code", "energy_above_hull_meV_per_atom": 43, "magnetic_order": "antiferromagnetic", "kind_of_order_is_decided_in_this_method": false}, "notes_on_the_results": {"notes": ["Within 1.5 eV of the Fermi level the density of states, per eV and atom and averaged over about 0.1 eV, is highest (0.99) at +0.75 eV. Within 1.5 eV of the Fermi level it is lowest (0.23) at −0.05 eV.", "The remaining notes are on the crystal's structure and ground state.", "The magnetic order is undecided, since the lowest states are too close to rank with confidence."]}, "run_times": {"this_property": ["Our DFT code, r²SCAN single point with density of states (12 atoms, 270 k-points, 1,870-point k-mesh for the density of states, spin-polarised): 2.3 min on 16 vCPUs (AMD EPYC)."]}}